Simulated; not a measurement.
{"formula": "TlSr2MnO5", "space_group": "P4/mmm", "property": "relaxed structure and formation energy", "method": {"name": "r²SCAN+U (U = 1.7 eV on Mn)", "program": "dft", "known_error": "On oxides and halides with a U in our tests, it missed measured formation enthalpies by 0.03 eV per atom and volumes by 1% on average. Its competing phases and elements may have used any of our builds. Put on one zero, their energies agreed within 0.13 meV per atom in nine of ten, but about one magnetic run in fifty ended in another state."}, "notes": ["A learned potential took the relaxation's first steps, and DFT finished it. No distortion of lower symmetry was looked for, except any that an order of spins or orbitals brings, so the crystal may be unstable against one.", "The values with spin–orbit coupling rest on a further run, with no atom moved and the spins started along c. All the others leave it out.", "The hull is built from a list of measured and predicted phases of these elements, in the same method. Most of those were relaxed by a learned potential and then loosely by DFT, which in a few left the potential's cell as it was.", "The energies of the metals with a U, and of O₂, F₂ and Cl₂, each have a shift that is fitted to measured formation enthalpies.", "A label such as O1 counts that element's sites, in the structure's order.", "Our list of phases has no other structure of this formula, so none was compared.", "Its gap is called direct or indirect in the zone of the magnetic cell, which is twice as large as the crystal's primitive cell and folds its bands.", "In our tests on oxides, the gap in r²SCAN with a U missed measured ones by 0.5 eV on average, and was about as often too wide as too narrow.", "r²SCAN+U can choose the wrong magnetic order, or give one to a crystal that really has none."], "caution": "Some of these results are doubtful; see the notes after them.", "values": {"formation_energy_eV_per_atom": -2.281, "energy_above_hull_meV_per_atom": 41, "band_gap_eV": 1.37, "gap_is_direct": false, "least_direct_gap_eV": 1.63, "density_g_per_cm3": 6.9, "volume_Å3_per_atom": 13.75, "magnetic_order": "antiferromagnetic", "kind_of_order_is_decided_in_this_method": true, "net_moment_μB_per_formula_unit": 0.0, "formation_energy_with_spin_orbit_eV_per_atom": -2.272, "band_gap_with_spin_orbit_eV": 1.38, "dimensions_of_bonding": 3, "is_polar": false, "nearest_neighbours_Å": {"Mn–O": 1.87, "Tl–O": 2.1, "Sr–O": 2.51}, "neighbours": {"Tl": "6 O (2 at 2.10 and 4 at 2.65 Å, the nearest two 180° apart)", "Sr": "9 O (1 at 2.51, 4 at 2.67 and 4 at 2.68 Å)", "Mn": "6 O (4 at 1.87 and 2 at 2.31 Å) [MnO₆ octahedron, uneven bonds]", "O1": "2 Sr at 2.51 Å and 4 Tl at 2.65 Å", "O2": "2 Mn at 1.87 Å (180° apart) and 4 Sr at 2.67 Å", "O3": "1 Tl at 2.10 Å, 1 Mn at 2.31 Å (Tl–O–Mn 180°) and 4 Sr at 2.68 Å"}, "shortest_distances_of_other_pairs_Å": {"Sr–Mn": 3.26, "Tl–Sr": 3.65, "Tl–Tl": 3.75, "Sr–Sr": 3.75, "Mn–Mn": 3.75}, "lowest_mixture_of_other_formulas": [{"formula": "Sr7Mn4O15", "space_group": "P2_1/c", "share_of_atoms": 0.722, "formation_energy_eV_per_atom": -2.709, "structure_is_from": "the Materials Project"}, {"formula": "Tl2SrO4", "space_group": "Pnma", "share_of_atoms": 0.194, "formation_energy_eV_per_atom": -1.571, "structure_is_from": "the Materials Project"}, {"formula": "Tl2O", "space_group": "R-3m", "share_of_atoms": 0.083, "formation_energy_eV_per_atom": -0.713, "structure_is_from": "the Materials Project"}], "energy_above_that_mixture_meV_per_atom": 41}, "structure": {"cell": {"a": 3.745, "c": 8.821}, "sites": [["Tl", "1a", 0, 0, 0], ["Sr", "2h", 0.5, 0.5, 0.2844], ["Mn", "1b", 0, 0, 0.5], ["O", "1c", 0.5, 0.5, 0], ["O", "2e", 0, 0.5, 0.5], ["O", "2g", 0, 0, 0.2378]], "relaxed_in": "r²SCAN+U (U = 1.7 eV on Mn)", "before_relaxation": {"source": "a calculated one, made by putting other elements into a structure from the Materials Project or the Crystallography Open Database and relaxing it with the learned potential PET-OMat", "space_group": "P4/mmm", "cell": {"a": 3.821, "c": 8.822}, "sites": [["Tl", "1a", 0, 0, 0], ["Sr", "2h", 0.5, 0.5, 0.2858], ["Mn", "1b", 0, 0, 0.5], ["O", "1c", 0.5, 0.5, 0], ["O", "2e", 0, 0.5, 0.5], ["O", "2g", 0, 0, 0.241]]}}, "notes_on_the_results": {"notes": ["Through its 6 O, Tl shares edges with 4 Tl and 8 Sr, and corners with 4 Tl (Tl–O–Tl 180°) and 2 Mn. Through its 9 O, Sr shares faces with 5 Sr and 4 Mn, edges with 4 Tl, and corners with 9 Sr. Through its 6 O, Mn shares faces with 8 Sr, and corners with 2 Tl and 4 Mn (Mn–O–Mn 180°).", "The formation energy is relative to hcp Tl, fcc Sr (ferromagnetic in r²SCAN, unlike the real metal; the moments lower that metal by about 8 meV per Sr atom), Mn's fitted energy and O₂'s fitted energy.", "Occupations of the d shells' natural orbitals, out of 1 for each spin, with U = 1.7 eV on Mn: Mn, majority 0.99 × 3, 0.94, 0.42 and minority 0.27, 0.14, 0.13, 0.11 × 2.", "The electrons with a U may settle in several states, and this is the lowest that a search found in this cell."]}, "run_times": {"relaxation_and_ground_state": ["r²SCAN+U single point, 11 runs (spin-polarised): from 6 s (9 atoms, 72 k-points) to 27 s (9 atoms, 726 k-points) on 4 vCPUs (Intel Xeon), summing to 2.3 min.", "r²SCAN+U single point (18 atoms, 72 k-points, spin-polarised, light settings): 5 s on 16 vCPUs (AMD EPYC).", "r²SCAN+U search for the lowest filling of the orbitals, 2 runs (spin-polarised, light settings): 3 s (9 atoms, 18 k-points) and 4 s (18 atoms, 9 k-points) on 4 vCPUs.", "r²SCAN+U relaxation, 2 runs (spin-polarised): 17 s (9 atoms, 294 k-points, 6 steps) and 24 s (18 atoms, 36 k-points, 5 steps) on 4 vCPUs.", "r²SCAN+U single point with band energies, 3 runs (18 atoms, spin-polarised): from 12 s (147 k-points, bands at 17 k-points) to 26 s (147 k-points, bands at 51 k-points) on 4 vCPUs, summing to 63 s.", "r²SCAN+U single point with band energies (18 atoms, 147 k-points, bands at 35 k-points, spin-polarised): 4 s on one H100 GPU.", "r²SCAN+U+SOC single point with band energies (18 atoms, 32 k-points, bands at 11 k-points): 47 s on 16 vCPUs (AMD EPYC).", "Together these used 30 vCPU-minutes and 4 s of an H100."]}}